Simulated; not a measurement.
{"property": "hyperfine couplings of a paramagnetic defect, as ESR and ENDOR would see them", "host": "β-Si₃N₄", "formula": "Si3N4", "defect": "Si on a site of N next to a vacancy of N", "symbol": "Si_N–v_N", "charge": -1, "spin_S": "1/2", "lies_on": "site 2 of N's 2 kinds (3 Si at a mean 1.74 Å in the crystal) and site 2 of N's 2 kinds (3 Si at a mean 1.74 Å in the crystal)", "method": "Every coupling is calculated by DFT, and not measured, in the plane-wave PAW program VASP 6.6.1 (a patched build), with the tensors as in Szász, Hornos, Marsman and Gali (Phys. Rev. B 88, 075202). Each is under its method's name: the screened hybrid HSE06; DD-PBE0, an unscreened hybrid with a share of 1/ε∞ = 0.248 of exact exchange (with ε∞ from r²SCAN in our DFT code); the meta-GGA r²SCAN; or the GGA PBEsol. With less exact exchange a trapped carrier tends to spread further. The cell has 168 sites, on r²SCAN's lattice from our DFT code, with the Γ point alone, a cutoff of 400 eV and the PAW files N and Si_GW. The starting structure and the spin came from an earlier search over sites, shapes and spins, in r²SCAN and HSE06 in our DFT code. HSE06 relaxed it at that spin, aiming at forces under 0.05 eV/Å. Each method was then made self-consistent at that one structure and spin, from HSE06's orbitals. The contact term includes VASP's perturbative term for the core's polarisation at N, which VASP finds with a GGA's potential in every method. It leaves out the frozen core's polarisation at Si. The calculation is scalar-relativistic, with no spin–orbit coupling, and so has no g shift and no orbital term. It has no vibrations either. Nuclear spins, moments and abundances are from EasySpin's table, after Stone (IAEA INDC(NDS)-0658 and 0650).", "lab_check": "For nuclei other than transition-metal guests' own, the method passed its check against 73 measured couplings of 45 centres: HSE06's median error in a coupling's size was 7%, with 65 within 30%. DD-PBE0's was 7%, r²SCAN's 10% and PBEsol's 19%. HSE06's median error in 16 measured quadrupole couplings' sizes was 8%, and 58 of 71 centres had the point group of their source's model. Signs weren't checked, and many of the measured values were read from abstracts or from others' tables. Another 8 measured centres have no finished calculation.", "known_error": "In tests in HSE06 on a few centres, the largest coupling of the atom with the most spin changed by up to 7% in a cell twice as large (5 centres, in SiC, AlN, Si₃N₄ and HfO₂), by up to 3% with a higher cutoff and finer grids (9 centres), and by under 1% when relaxed further (10). In the first two of those tests, weaker couplings changed by up to 11% and 6%. All of those were at the Γ point. For five more centres in smaller cells of InGaZnO₄, In₂O₃ and ZnO, three of them at a mean-value point, the higher cutoff and finer grids changed none by over 4%. In narrower gaps the spin reaches further, and the errors are larger: for Se⁺ in Si, in PBEsol, 512 sites on a mesh changed the nearest Si's coupling by about 20%, and a weaker one by over a factor of two. Each PAW file was tested on a few small radicals or free ions, against all-electron X2C in PySCF in the same functional, with the coupling's operator by our own code. Each isotope below has VASP's error in a for the worst test with s-like spin, and for the worst with pure p or d spin, whose a comes from polarisation alone, where there was such a test. Those errors are percentages of the all-electron HSE06 value, and a positive one lies on the side away from zero. With p or d spin, much of r²SCAN's and PBEsol's difference from HSE06 in a is this error in the core's treatment, so b and the atoms' spins compare the functionals more fairly. The field gradients weren't tested in that way. Quadrupole couplings of B, Zn, Ga, Ge and In may be somewhat off. Searching 61 defects again, with three times the random moves, found a lower state at 7 of their 183 stable charges (4%).", "definitions": "Couplings are for H = S·A·I, with the state's whole spin S, and include the sign of the isotope's magnetic moment. The isotropic part a is the contact term. The axial part b is half of the dipolar principal value of largest size, so an axial tensor has a + 2b along its axis and a − b across it. At g = 2, 28.0 MHz splits a line by 1 mT. Vzz is the electric field gradient's principal value of largest size, and η is |Vxx − Vyy|/|Vzz|. In the methods other than HSE06, b and Vzz are from the principal values whose axes lie nearest to HSE06's. An atom's spin is the net spin, in electrons, of all the space that is nearer to it than to any other atom, so a vacancy's is shared among its neighbours. The parts by angular momentum are those within its PAW sphere, which misses much of a diffuse orbital and can take in some of a neighbour's. Places are in Å from the defect's middle. They and the axes are in the Cartesian frame of the primitive cell below. A small v is a vacancy.", "notes": ["In the search this charge was never the lowest, at any Fermi level in the gap, so it would be seen only out of equilibrium, as after light or irradiation."], "structure_in_HSE06": {"in_words": "One Si lies between the sites, with 4 Si at 2.17 to 2.54 Å and 1 N at 2.80 Å. A 3-fold site of N is empty, 1.12 Å from the Si. A 3-fold site of N is empty, 2.25 Å from the Si. The two empty sites are 2.81 Å apart. Of the host's other atoms, these have drawn together: Si–Si from 3.05 to 2.48 Å. A host's atom between the sites, with an empty site beside it, has sometimes just swung aside, with its bonds whole.", "atoms_as_element_x_y_z_spin": ["Si 0.27 -0.56 0.38 0.10", "Si -0.70 0.45 -1.29 0.07", "Si 1.14 1.70 -2.38 0.05", "Si 1.33 1.72 0.69 0.38", "Si -0.77 0.35 2.09 0.01", "Si -0.59 -2.59 0.48 0.11"]}, "spin_on_all_atoms_by_element": {"HSE06": {"N": 0.24, "Si": 0.76}, "DD-PBE0": {"N": 0.24, "Si": 0.76}, "r²SCAN": {"N": 0.25, "Si": 0.75}, "PBEsol": {"N": 0.27, "Si": 0.73}}, "isotopes": {"²⁹Si": {"I": "1/2", "γ/2π_MHz/T": -8.465, "natural_abundance_percent": 4.6832, "tests_on_radicals": {"with s-like spin": {"all_electron_a_in_HSE06_MHz": -416, "VASP's_error_percent": {"HSE06": 1, "r²SCAN": -5, "PBEsol": 2}}, "with pure p spin": {"all_electron_a_in_HSE06_MHz": -145, "VASP's_error_percent": {"HSE06": 3, "r²SCAN": -15, "PBEsol": 8}}, "VASP's_error_in_b_in_HSE06_percent": -1}}, "¹⁴N": {"I": "1", "γ/2π_MHz/T": 3.078, "Q_barn": 0.02044, "natural_abundance_percent": 99.632, "tests_on_radicals": {"with s-like spin": {"all_electron_a_in_HSE06_MHz": 127, "VASP's_error_percent": {"HSE06": 2, "r²SCAN": 13, "PBEsol": 5}}, "with pure p spin": {"all_electron_a_in_HSE06_MHz": 26.2, "VASP's_error_percent": {"HSE06": 6, "r²SCAN": 67, "PBEsol": 22}}, "VASP's_error_in_b_in_HSE06_percent": 3}}}, "about_the_shells": "No symmetry was imposed on the runs. The approximate point group has those of the crystal's operations that keep the nearby atoms within 0.07 Å (0.2 Å in a flexible network, if its bonds match), and the main spins and their couplings within 15%, in HSE06 or on a mesh if one was run. Spins and tensors are averaged over it, since the supercell and its k-point often have less symmetry than the defect. Where they split like nuclei by more than that, the group found is too low. A shell is the nuclei of one element that lie about as far from the defect's middle and whose principal values match within about 5% of the largest, by symmetry or by chance. Its values are their mean, and its place, neighbours and axis are those of one of them. Only the defect's own atoms, those with the most spin and the most strongly coupled are given, and none that lies nearly as close to the defect's image in the next cell. The values are for one frozen structure, whose spin can be gathered on fewer atoms than ESR finds. A real centre that hops or tunnels between like distortions shows their average, and one on another of the host's sites may differ.", "approximate_point_group": "C1", "shells": [{"nucleus": "²⁹Si", "count": 1, "role": "the defect's own", "place_Å": "0.27 -0.56 0.38", "from_the_nearest_atom_with_the_most_spin_Å": 2.54, "neighbours": "3 Si at 2.17 to 2.21 Å", "spin_on_each_atom": {"HSE06": 0.102, "DD-PBE0": 0.101, "r²SCAN": 0.088, "PBEsol": 0.102}, "spin_in_its_sphere_in_HSE06": {"s": 0.017, "p": 0.006, "d": 0.014}, "isotropic_a_MHz": {"HSE06": -157, "DD-PBE0": -158, "r²SCAN": -145, "PBEsol": -140}, "axial_b_MHz": {"HSE06": 6.01, "DD-PBE0": 6.02, "r²SCAN": 5.85, "PBEsol": 3.1}, "principal_values_in_HSE06_MHz": [-168, -159, -145], "axis_of_b_in_HSE06": "0.14 0.98 0.14"}, {"nucleus": "²⁹Si", "count": 1, "role": "the one with the most spin in HSE06", "place_Å": "1.33 1.72 0.69", "neighbours": "3 N at 1.75 to 1.77 Å", "spin_on_each_atom": {"HSE06": 0.38, "DD-PBE0": 0.38, "r²SCAN": 0.385, "PBEsol": 0.342}, "spin_in_its_sphere_in_HSE06": {"s": 0.08, "p": 0.116, "d": 0.005}, "isotropic_a_MHz": {"HSE06": -733, "DD-PBE0": -735, "r²SCAN": -751, "PBEsol": -667}, "axial_b_MHz": {"HSE06": -40.7, "DD-PBE0": -40.8, "r²SCAN": -40.9, "PBEsol": -35.2}, "principal_values_in_HSE06_MHz": [-815, -695, -691], "axis_of_b_in_HSE06": "0.55 0.25 0.80"}, {"nucleus": "²⁹Si", "count": 1, "place_Å": "-0.59 -2.59 0.48", "from_the_nearest_atom_with_the_most_spin_Å": 4.73, "neighbours": "3 N at 1.74 to 1.78 Å and 1 Si at 2.21 Å", "spin_on_each_atom": {"HSE06": 0.107, "DD-PBE0": 0.107, "r²SCAN": 0.108, "PBEsol": 0.1}, "spin_in_its_sphere_in_HSE06": {"s": 0.021, "p": 0.039, "d": 0.003}, "isotropic_a_MHz": {"HSE06": -189, "DD-PBE0": -190, "r²SCAN": -196, "PBEsol": -175}, "axial_b_MHz": {"HSE06": -13.8, "DD-PBE0": -13.8, "r²SCAN": -13.8, "PBEsol": -12.5}, "principal_values_in_HSE06_MHz": [-217, -176, -175], "axis_of_b_in_HSE06": "-0.10 0.99 -0.04"}, {"nucleus": "²⁹Si", "count": 1, "place_Å": "-0.70 0.45 -1.29", "from_the_nearest_atom_with_the_most_spin_Å": 3.1, "neighbours": "2 N at 1.77 Å and 2 Si at 2.17 to 2.48 Å", "spin_on_each_atom": {"HSE06": 0.072, "DD-PBE0": 0.072, "r²SCAN": 0.072, "PBEsol": 0.073}, "spin_in_its_sphere_in_HSE06": {"s": 0.017, "p": 0.011, "d": 0.007}, "isotropic_a_MHz": {"HSE06": -157, "DD-PBE0": -158, "r²SCAN": -174, "PBEsol": -161}, "axial_b_MHz": {"HSE06": -4.9, "DD-PBE0": -4.92, "r²SCAN": -5.06, "PBEsol": -4.43}, "principal_values_in_HSE06_MHz": [-167, -154, -150], "axis_of_b_in_HSE06": "0.96 0.09 -0.26"}, {"nucleus": "¹⁴N", "count": 1, "place_Å": "1.56 3.48 0.58", "from_the_nearest_atom_with_the_most_spin_Å": 1.77, "neighbours": "3 Si at 1.72 to 1.77 Å", "spin_on_each_atom": {"HSE06": 0.067, "DD-PBE0": 0.067, "r²SCAN": 0.067, "PBEsol": 0.067}, "spin_in_its_sphere_in_HSE06": {"s": 0.006, "p": 0.04}, "isotropic_a_MHz": {"HSE06": 18.1, "DD-PBE0": 18.1, "r²SCAN": 20.3, "PBEsol": 15.3}, "core's_part_of_a_in_HSE06_MHz": -2.87, "axial_b_MHz": {"HSE06": 3.24, "DD-PBE0": 3.24, "r²SCAN": 3.32, "PBEsol": 3.13}, "principal_values_in_HSE06_MHz": [24.6, 15.0, 14.8], "axis_of_b_in_HSE06": "0.22 0.71 0.68", "quadrupole_coupling_eQVzz/h_MHz": {"HSE06": -2.19, "DD-PBE0": -2.19, "r²SCAN": -2.16, "PBEsol": -2.0}, "η_in_HSE06": 0.09}, {"nucleus": "¹⁴N", "count": 1, "place_Å": "-0.88 -0.76 -2.56", "from_the_nearest_atom_with_the_most_spin_Å": 4.65, "neighbours": "3 Si at 1.71 to 1.77 Å", "spin_on_each_atom": {"HSE06": 0.038, "DD-PBE0": 0.038, "r²SCAN": 0.041, "PBEsol": 0.04}, "spin_in_its_sphere_in_HSE06": {"s": 0.004, "p": 0.024}, "isotropic_a_MHz": {"HSE06": 9.65, "DD-PBE0": 9.66, "r²SCAN": 11.4, "PBEsol": 9.29}, "core's_part_of_a_in_HSE06_MHz": -1.77, "axial_b_MHz": {"HSE06": 1.99, "DD-PBE0": 2.0, "r²SCAN": 2.19, "PBEsol": 1.99}, "principal_values_in_HSE06_MHz": [13.6, 7.7, 7.62], "axis_of_b_in_HSE06": "0.72 0.53 0.45", "quadrupole_coupling_eQVzz/h_MHz": {"HSE06": -1.9, "DD-PBE0": -1.91, "r²SCAN": -1.84, "PBEsol": -1.72}, "η_in_HSE06": 0.62}, {"nucleus": "¹⁴N", "count": 1, "place_Å": "-2.24 -3.14 0.52", "from_the_nearest_atom_with_the_most_spin_Å": 6.03, "neighbours": "3 Si at 1.73 to 1.74 Å", "spin_on_each_atom": {"HSE06": 0.016, "DD-PBE0": 0.016, "r²SCAN": 0.017, "PBEsol": 0.016}, "spin_in_its_sphere_in_HSE06": {"s": 0.002, "p": 0.008}, "isotropic_a_MHz": {"HSE06": 7.54, "DD-PBE0": 7.53, "r²SCAN": 8.32, "PBEsol": 7.08}, "core's_part_of_a_in_HSE06_MHz": -0.52, "axial_b_MHz": {"HSE06": 0.76, "DD-PBE0": 0.76, "r²SCAN": 0.77, "PBEsol": 0.74}, "principal_values_in_HSE06_MHz": [9.06, 6.85, 6.71], "axis_of_b_in_HSE06": "0.68 0.73 -0.05", "quadrupole_coupling_eQVzz/h_MHz": {"HSE06": -2.53, "DD-PBE0": -2.53, "r²SCAN": -2.51, "PBEsol": -2.35}, "η_in_HSE06": 0.03}, {"nucleus": "¹⁴N", "count": 1, "place_Å": "2.99 1.14 0.60", "from_the_nearest_atom_with_the_most_spin_Å": 1.76, "neighbours": "3 Si at 1.71 to 1.76 Å", "spin_on_each_atom": {"HSE06": 0.023, "DD-PBE0": 0.023, "r²SCAN": 0.023, "PBEsol": 0.024}, "spin_in_its_sphere_in_HSE06": {"s": 0.002, "p": 0.011}, "isotropic_a_MHz": {"HSE06": 5.79, "DD-PBE0": 5.79, "r²SCAN": 7.0, "PBEsol": 5.7}, "core's_part_of_a_in_HSE06_MHz": -0.74, "axial_b_MHz": {"HSE06": 1.14, "DD-PBE0": 1.14, "r²SCAN": 1.22, "PBEsol": 1.11}, "principal_values_in_HSE06_MHz": [8.06, 4.78, 4.52], "axis_of_b_in_HSE06": "0.89 -0.09 0.44", "quadrupole_coupling_eQVzz/h_MHz": {"HSE06": -2.54, "DD-PBE0": -2.55, "r²SCAN": -2.5, "PBEsol": -2.35}, "η_in_HSE06": 0.16}], "agreement_between_methods": {"about": "Each is against HSE06. The overlap is 1 − Σ|s − s′|/Σ(|s| + |s′|) over all atoms, and is 1 where their spins are the same. The counts and the mean are over the shells above that have a principal value of 5 MHz or more in HSE06, and the mean is of the changes' sizes, in the principal value whose axis lies nearest to that of HSE06's largest. DD-PBE0 has nearly HSE06's share of exact exchange in this host, so their agreement is little test.", "DD-PBE0": {"overlap_of_the_atoms'_spins": 1.0, "shells_with_the_same_sign_of_a": "8 of 8", "same_strongest_shell": true, "mean_change_in_the_largest_principal_value_percent": 0}, "r²SCAN": {"overlap_of_the_atoms'_spins": 0.98, "shells_with_the_same_sign_of_a": "8 of 8", "same_strongest_shell": true, "mean_change_in_the_largest_principal_value_percent": 9}, "PBEsol": {"overlap_of_the_atoms'_spins": 0.95, "shells_with_the_same_sign_of_a": "8 of 8", "same_strongest_shell": true, "mean_change_in_the_largest_principal_value_percent": 7}}, "host_crystal": {"space_group": "P6_3/m", "primitive_cell_Å": ["0.0000 0.0000 -2.9061", "3.8027 -6.5865 0.0000", "-7.6055 0.0000 0.0000"], "supercell_matrix": [[0, 2, 1], [0, 1, -1], [-4, -1, 0]], "nearest_image_Å": 13.2}, "run_times": ["a rough start in PBEsol or PBEsol+U, an HSE06 relaxation, and the couplings in HSE06 and then in the three other methods, in VASP (167 atoms): 2,221 s on 16 vCPUs (AMD EPYC)."]}